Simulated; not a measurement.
{"formula": "CaNi2Ga2B", "space_group": "P4/mmm", "property": "Bader charges", "method": {"name": "r²SCAN, with Bader's analysis of the density", "program": "our DFT code", "known_error": "In our tests on over 100 crystals, our DFT code's and VASP's mean charges of an element differed by 0.01 e in the median, and by about 0.3 e at most, in perchlorates, where our DFT code's match a calculation with all the electrons."}, "notes": ["A Bader charge is not an oxidation state: in a salt it's usually smaller, and in an alloy it also counts how the atoms share the space.", "Our own script averages the atoms' charges, and gives any maximum of the density on a bond between two like atoms of a non-metal or metalloid to those atoms.", "Electrons between the atoms, as in an electride, count as an atom's unless the density has a maximum there."], "structure": {"cell": {"a": 3.965, "c": 5.498}, "sites": [["Ca", "1a", 0, 0, 0], ["Ni", "2e", 0, 0.5, 0.5], ["Ga", "2h", 0.5, 0.5, 0.2388], ["B", "1b", 0, 0, 0.5]], "relaxed_in": "r²SCAN", "starting_structure": "a calculated one from the Alexandria database"}, "values": {"mean_charges_e": {"Ca": 1.36, "Ni": -0.34, "Ga": -0.14, "B": -0.4}, "mean_basin_volumes_Å3": {"Ca": 13.1, "Ni": 13.2, "Ga": 18.3, "B": 10.3}}, "ground_state": {"method": "r²SCAN", "program": "our DFT code", "energy_above_hull_meV_per_atom": 88, "magnetic_order": "none"}, "run_times": {"this_property": ["Our DFT code, r²SCAN single point with Bader charges (6 atoms, 972 k-points): 15 s on 4 vCPUs (Intel Xeon)."]}}